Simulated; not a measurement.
{"formula": "SrNb6O16", "space_group": "Amm2", "property": "second-order optical susceptibility", "method": {"name": "r²SCAN perturbation theory to third order, for the electrons at low frequency with the ions held", "program": "The DFT code, with our own scripts for the figures over directions", "known_error": "In our tests on 17 crystals with gaps over 1.5 eV in r²SCAN, a main entry was typically 15% from the one measured with infrared light and at worst 3 times it, in NaNO₂, and small entries were far rougher."}, "notes": ["The response has local fields but no excitons, and keeps r²SCAN's own gap, which is about 2.2 eV on its k-mesh, though a mesh can miss the band edges.", "d is half of χ⁽²⁾, in Voigt's notation with x, y and z along a, b and c. Symmetry, and Kleinman's at low frequency, gives the entries that aren't listed, and all change sign in the inverted crystal.", "A powder's d is Kurtz and Perry's root mean square over orientations, which ignores phase matching. The largest d is a size, without its sign.", "Miller's ratio is the powder's d over the cube of the mean linear susceptibility.", "The remaining notes are on the crystal's structure and ground state.", "The gap in r²SCAN is typically 20 to 30% too narrow, by our tests."], "caution": "Some of these results are doubtful; see the notes after them.", "structure": {"cell": {"a": 3.862, "b": 10.361, "c": 14.839}, "sites": [["Sr", "2a", 0, 0, -0.0005], ["Nb", "2b", 0.5, 0, 0.1914], ["Nb", "2b", 0.5, 0, 0.4051], ["Nb", "4e", 0.5, 0.1817, 0.8368], ["Nb", "4e", 0.5, 0.1868, 0.5837], ["O", "2a", 0, 0, 0.1747], ["O", "2a", 0, 0, 0.396], ["O", "2b", 0.5, 0, 0.5417], ["O", "2b", 0.5, 0, 0.8864], ["O", "4d", 0, 0.1716, 0.86], ["O", "4d", 0, 0.186, 0.5861], ["O", "4e", 0.5, 0.1242, 0.2879], ["O", "4e", 0.5, 0.1277, 0.0844], ["O", "4e", 0.5, 0.1483, 0.7145], ["O", "4e", 0.5, 0.1926, 0.4451]], "relaxed_in": "r²SCAN", "starting_structure": "a calculated one from the Materials Project"}, "values": {"powder_d_pm_per_V": 1.57, "largest_d_with_pump_and_harmonic_polarised_alike_pm_per_V": 2.41, "light_polarised_for_that_d": "at θ = 56° from z and φ = 0° from x", "d_pm_per_V": {"d31": 2.14, "d32": 0.97, "d33": -0.29}, "refractive_indices_for_light_polarised": {"along a": 2.61, "along b": 2.243, "along c": 2.311}, "miller_ratio_pm_per_V": 0.015}, "ground_state": {"method": "r²SCAN", "program": "dft", "energy_above_hull_meV_per_atom": 19, "magnetic_order": "none"}, "notes_on_the_results": {"notes": ["The k-points, the basis and the real-space grids leave an error of up to about 15% of the largest entry of χ⁽²⁾. That is the program's own bound, whose part from the k-points was 2 to 25 times the true error in our tests.", "A vibration at Γ is imaginary, at 204i cm⁻¹, so in r²SCAN the crystal would distort, unless zero-point motion or heat holds it. The values are for the structure as it stands."]}, "run_times": {"this_property": ["r²SCAN DFPT Raman tensors and χ⁽²⁾ with their ground state (23 atoms, 54 k-points, 128-point k-mesh for the field's response in a reduced basis): 23 min on 16 vCPUs (Intel Xeon)."]}}